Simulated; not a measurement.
{"formula": "MgZrNi2Sb2", "space_group": "I-42d", "property": "second-order optical susceptibility", "method": {"name": "r²SCAN perturbation theory to third order, for the electrons at low frequency with the ions held", "program": "The DFT code, with our own scripts for the figures over directions", "known_error": "The error of these figures isn't known, since our tests against measurement counted no such run."}, "notes": ["The response has local fields but no excitons, and keeps r²SCAN's own gap, which is about 0.3 eV on its k-mesh, though a mesh can miss the band edges.", "A direction in square brackets is a lattice vector's.", "The values leave out spin–orbit coupling."], "caution": "Some of these results are doubtful; see the notes after them.", "structure": {"cell": {"a": 6.079, "c": 12.156}, "sites": [["Mg", "4a", 0, 0, 0], ["Zr", "4b", 0, 0, 0.5], ["Ni", "8d", 0.261, 0.25, 0.125], ["Sb", "8c", 0, 0, 0.2457]], "relaxed_in": "r²SCAN", "starting_structure": "a calculated one from the Open Quantum Materials Database"}, "values": {"powder_d_pm_per_V": null, "largest_d_with_pump_and_harmonic_polarised_alike_pm_per_V": null}, "ground_state": {"method": "r²SCAN", "program": "dft", "energy_above_hull_meV_per_atom": 0, "magnetic_order": "none"}, "notes_on_the_results": {"notes": ["This run failed a check, so its figures are only in these notes, as calculated, and aren't given as values. In r²SCAN the least direct gap is only 0.35 eV, under our limit of 0.7 eV, below which a response of third order depends strongly on the gap, and may not be converged.", "d = χ⁽²⁾/2 in pm/V, with x, y and z along a, b and c: d₁₄ = −165, and symmetry gives the rest.", "Kurtz and Perry's root mean square over orientations, as for a powder, is 139 pm/V. With the pump and its harmonic polarised alike, d reaches 190 pm/V, along [221].", "The electrons' refractive index at low frequency is 4.338 for light polarised across c and 4.273 along it. Miller's ratio, the powder's d over the cube of the mean susceptibility of 17.6, is 0.025 pm/V. The run bounds its own numerical error at 0.57 pm/V in an entry of d.", "The remaining notes are on the crystal's structure and ground state.", "Without spin–orbit coupling, a narrow gap in r²SCAN of a compound of Sb, Te, Hg or Tl can be too wide as well as too narrow."]}, "run_times": {"this_property": ["r²SCAN DFPT Raman tensors and χ⁽²⁾ with their ground state (12 atoms, 4×4×4 k-mesh, 7×7×7 k-mesh for the density and further k-points of its own for the field's response): 10 min on 16 vCPUs (AMD EPYC)."]}}